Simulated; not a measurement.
{"formula": "Ca4SbI5", "space_group": "C2/m", "property": "band gap", "method": {"name": "HSE06, without phonons or spin–orbit coupling, but for the values that name the coupling", "program": "dft", "known_error": "In our tests on 150 semiconductors to which it gave 1 to 4 eV, HSE06 missed the measured gap by 0.3 eV on average, and was up to about 1 eV too narrow in ionic ones."}, "notes": ["The change that spin–orbit coupling makes to the gap is from HSE06 made self-consistent with it.", "In our tests on 16 gaps under 4 eV, HSE06 with the coupling was 0.2 eV narrower than measured on average, and it can be 1 eV narrower in an ionic crystal.", "Coordinates of k are in the reciprocal axes of the conventional cell."], "structure": {"cell": {"a": 19.523, "b": 4.499, "c": 8.879, "beta": 104.1}, "sites": [["Ca", "4i", 0.1616, 0, 0.0948], ["Ca", "4i", 0.4963, 0, 0.7616], ["Sb", "2a", 0, 0, 0], ["I", "2c", 0, 0, 0.5], ["I", "4i", 0.3308, 0, 0.1599], ["I", "4i", 0.3296, 0, 0.6576]], "relaxed_in": "r²SCAN+rVV10", "starting_structure": "a calculated one from the Alexandria database"}, "values": {"band_gap_eV": 2.17, "gap_type": "indirect", "valence_top_at": "Γ", "conduction_bottom_at": "zone-boundary point k = (1, 0, 0)", "least_direct_gap_eV": 2.22, "least_direct_gap_at": "zone-boundary point k = (1, 0, 0)", "band_gap_with_spin_orbit_eV": 2.1, "least_direct_gap_with_spin_orbit_eV": 2.16}, "ground_state": {"method": "r²SCAN+rVV10", "program": "dft", "energy_above_hull_meV_per_atom": 6, "band_gap_eV": 1.76, "band_gap_with_spin_orbit_eV": 1.69, "magnetic_order": "none"}, "run_times": {"this_property": ["HSE06 single point with band energies, 2 runs (10 atoms): 12 s (30 k-points, bands at 5 k-points) and 12 s (10 k-points, bands at 1 k-point) on 16 vCPUs.", "HSE06+SOC single point with band energies (10 atoms, 10 k-points, bands at 1 k-point): 73 s on 16 vCPUs (Intel Xeon).", "Together these used 26 vCPU-minutes."]}}